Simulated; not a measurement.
{"formula": "Sc4PtGeO", "space_group": "Cmcm", "property": "orbital make-up of the electronic states", "method": {"name": "r²SCAN, with Löwdin's projections of the states", "program": "our DFT code", "known_error": "In our tests on 61 crystals, our DFT code and VASP agreed within 0.05 eV on a centre and 1 point on a share nine times in ten, but another choice of orbitals often changes a share by 10 to 60% of itself, and typically moves a centre by 0.1 eV, or by 0.3 for an early metal's d and 0.7 for a metal's p."}, "notes": ["Our DFT code projects the states on free atoms' orbitals, made orthogonal by Löwdin's method, and our own script averages over energy, so counts and shares are approximate.", "A shell's centre is the mean energy of the middle 80% of its filled states, over all its element's atoms, and its marks are the means around their 10% and 90% points. Its count includes its share of the bonds, so a formally empty shell has one too.", "What a shell has below the lowest energy that is counted, as in the 2s bands of N, O and F, is left out, so its count can be short.", "Energies are from the Fermi level, and states are counted down to −12 eV, or −17 for Ge 4s. A shell may have gaps between its marks, so its centre is a mean and needn't be a level. Weight in a distant band can pull a mark far out, and the centre too.", "Densities of states are of both spins, and are converged to about 5%, except beside narrow peaks and in dips. Those at the Fermi level are averaged over about 0.1 eV, so beside a steep edge they take in its tail.", "The rest of the states lies in shells that aren't named, such as most elements' outer s, or in no orbital, as between the atoms. Most metals' empty p shells aren't projected on, so their neighbours' counts and shares take in part of that weight.", "The d shell of Sc is wide enough to take in part of the neighbours' states, so its weight in the filled states and at the Fermi level can be too high.", "These states are calculated without spin–orbit coupling, which would split Pt 5d."], "values": {"filled_shells": {"Sc 3d": {"electrons_per_atom": 1.8, "centre_eV": -2.34, "lower_mark_eV": -6.5, "upper_mark_eV": -0.3}, "Pt 5d": {"electrons_per_atom": 9.0, "centre_eV": -3.61, "lower_mark_eV": -4.1, "upper_mark_eV": -2.9}, "Ge 4s": {"electrons_per_atom": 1.4, "centre_eV": -8.84, "lower_mark_eV": -9.2, "upper_mark_eV": -6.6}, "Ge 4p": {"electrons_per_atom": 3.5, "centre_eV": -2.39, "lower_mark_eV": -4.1, "upper_mark_eV": -1.5}, "O 2p": {"electrons_per_atom": 4.9, "centre_eV": -6.62, "lower_mark_eV": -7.3, "upper_mark_eV": -5.4}}, "states_at_the_fermi_level_per_eV_per_atom": 0.32, "mean_states_per_eV_per_atom_in_ranges_from_the_fermi_level": {"−1.5 to 0 eV": 0.4, "−0.3 to 0 eV": 0.44, "0 to 0.3 eV": 0.52, "0 to 1.5 eV": 0.72}, "shares_at_the_fermi_level_percent": {"Sc 3d": 76, "Pt 5d": 4, "Ge 4p": 3, "O 2p": 1, "the rest": 16}, "states_at_the_fermi_level_per_eV_per_atom_of_its_element": {"Sc 3d": 0.43, "Pt 5d": 0.089, "Ge 4s": 0.002, "Ge 4p": 0.075, "O 2p": 0.019}}, "structure": {"cell": {"a": 6.023, "b": 13.904, "c": 5.982}, "sites": [["Sc", "4c", 0, 0.0675, 0.25], ["Sc", "4c", 0, 0.4199, 0.25], ["Sc", "8d", 0.25, 0.25, 0], ["Pt", "4c", 0, 0.8831, 0.25], ["Ge", "4c", 0, 0.6155, 0.25], ["O", "4c", 0, 0.2542, 0.25]], "relaxed_in": "r²SCAN", "starting_structure": "a calculated one from the Alexandria database"}, "ground_state": {"method": "r²SCAN", "program": "our DFT code", "energy_above_hull_meV_per_atom": 84, "magnetic_order": "none"}, "notes_on_the_results": {"notes": ["Within 1.5 eV of the Fermi level the density of states, per eV and atom and averaged over about 0.1 eV, is highest (1.17) at the upper end of that range. Within 1.5 eV of the Fermi level it is lowest (0.018) at −1.20 eV."]}, "run_times": {"this_property": ["Our DFT code, r²SCAN single point with density of states (14 atoms, 294 k-points, 1,584-point k-mesh for the density of states): 67 s on 16 vCPUs (Intel Xeon)."]}}